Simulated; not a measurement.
{"formula": "Sr2CoO4", "space_group": "I4/mmm", "property": "surface energy and work function", "of": {"face": "(1 0 1)", "terminations": ["CoO, with O at 0.55 Å beneath it as cut", "O, with Sr at 0.73 Å beneath it as cut"]}, "method": {"name": "r²SCAN on a slab", "program": "dft", "known_error": "In our r²SCAN tests on four faces of Fe and Ni, work functions were 0.25 to 1.0 eV too low, and Fe's mean surface energy matched measurement; other magnets' are untested."}, "notes": ["The slab was started in the crystal's magnetic order, and no other was tried at the face.", "The surface stress is rough: in our test on one face of a metal, it went from 0.8 to 1.9 N/m with the mesh and the thickness.", "The moments are sizes, for each element's outermost atoms, however deep those lie. Each is within a sphere whose radius is about 0.4 of its atom's shortest bond, so a change in that bond at the face changes the value by that alone.", "The cut breaks 24.0 Sr–O (2.56 to 2.70 Å) and 8.0 Co–O (1.86 to 1.91 Å) bonds per nm², for the two new faces together.", "The slab's two sides differ, so its energy and stress are their means, and any pair of numbers is in the order of the terminations.", "The slab's atoms weren't shaken in DFT, so any distortion that orders the orbitals at the face may have been missed. In our tests with a U on six faces whose ions have a choice of orbitals, shaking lowered two surface energies, by 12 and 23%.", "The slab is bare and stoichiometric. A learned potential (PET-OMat) chose its cut and starting positions, from which r²SCAN relaxed it, with its middle held. A reconstruction may have been missed, and no other thickness was tried.", "The remaining notes are on the crystal's structure and ground state.", "A real form can lie above another if it is made at high pressure or temperature. DFT can also misrank two forms, as r²SCAN puts rutile above anatase, and hcp Co above bcc.", "Without a U, r²SCAN can turn an insulating oxide or halide with moments into a metal.", "r²SCAN can give a metal moments that are too large, or that the real one lacks, and can choose the wrong order."], "caution": "Some of these results are doubtful; see the notes after them.", "structure": {"cell": {"a": 3.806, "c": 12.329}, "sites": [["Sr", "4e", 0, 0, 0.358], ["Co", "2a", 0, 0, 0], ["O", "4c", 0, 0.5, 0], ["O", "4e", 0, 0, 0.1548]], "relaxed_in": "r²SCAN", "starting_structure": "a calculated one from the Materials Project", "slab": {"atoms": 21, "thickness_A": 10.7, "surface_cell": {"a": 3.88, "b": 6.73, "gamma": 106.8}}}, "values": {"mean_surface_energy_J_per_m2": 1.25, "work_function_eV": [4.94, 4.39], "mean_tensile_surface_stress_averaged_over_directions_N_per_m": 0.7, "outer_atoms_move_out_from_slab_middle_A": [{"Co": -0.09, "O": 0.17}, {"O": -0.34}], "moment_within_spheres_of_topmost_atoms_μB": [{"Co": 2.64}, {"Co": 1.27}], "their_moment_within_spheres_in_the_crystal_μB": [{"Co": 1.69}, {"Co": 1.69}]}, "ground_state": {"method": "r²SCAN", "program": "dft", "energy_above_hull_meV_per_atom": 18, "magnetic_order": "ferromagnetic", "kind_of_order_is_decided_in_this_method": false}, "notes_on_the_results": {"notes": ["In r²SCAN+U (U = 2.3 eV on Co) the crystal is a metal. Here it's relaxed and cut without the U, which our slabs keep only for closed shells, or for magnets with a clear gap. The slab's d or f electrons may still have settled in other orbitals than the crystal's, which isn't checked directly.", "Another cut of this face gives 1.14 J/m², as the mean of its two sides.", "Another cut of this face gives 1.18 J/m², as the mean of its two sides.", "Another cut of this face gives 1.22 J/m².", "The remaining notes are on the crystal's structure and ground state.", "The crystal lies 18 meV per atom above another structure of this formula, one built by analogy with a form of Ba₂CoO₄, in space group P2_1/c.", "The magnetic order is undecided, since the lowest states are too close to rank with confidence.", "A distortion to a lower symmetry strains the crystal by up to 2.1%, which is averaged out in the structure that is given."]}, "run_times": {"this_property": ["The learned potential PET-OMat, first guess at the structure, which DFT may not use (7 atoms): 8 s on 4 vCPUs (AMD EPYC).", "The learned potential PET-OMat, screening and relaxations of candidate slabs, 3 runs (at most 96 atoms): from 48 s (1 face) to 4.9 min (13 faces) on 16 vCPUs, summing to 6.7 min.", "r²SCAN relaxation in a fixed cell, 6 runs (spin-polarised, cell with vacuum): from 26 s (14 atoms, 100 k-points, 5 steps) to 6.6 min (42 atoms, 30 k-points, 7 steps) on 16 vCPUs (AMD EPYC), summing to 23 min.", "r²SCAN single point, 8 runs (spin-polarised): from 24 s (14 atoms, 210 k-points, cell with vacuum) to 9.9 min (42 atoms, 63 k-points, cell with vacuum) on 16 vCPUs (AMD EPYC), summing to 34 min.", "r²SCAN single point, 2 runs (spin-polarised): 5.7 min (14 atoms, 1,375 k-points) and 6.7 min (7 atoms, 2,310 k-points) on 4 vCPUs (Intel Xeon).", "r²SCAN single point with band energies (56 atoms, 55 k-points, bands at 18 k-points, spin-polarised, cell with vacuum): 2.5 min on 16 vCPUs (AMD EPYC).", "Together these used 18 vCPU-hours.", "These runs were for 6 cuts of its faces together."]}}